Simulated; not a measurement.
{"formula": "Sn4TeS3", "space_group": "Pmn2_1", "property": "Bader charges", "method": {"name": "r²SCAN+rVV10, with Bader's analysis of the density", "program": "our DFT code", "known_error": "In our tests on over 100 crystals, our DFT code's and VASP's mean charges of an element differed by 0.01 e in the median, and by about 0.3 e at most, in perchlorates, where our DFT code's match a calculation with all the electrons."}, "notes": ["Sites are numbered by element in the order of the structure's list, and are given only where an element's atoms differ by 0.05 e or more.", "A Bader charge is not an oxidation state: in a salt it's usually smaller, and in an alloy it also counts how the atoms share the space.", "Our own script averages the atoms' charges, and gives any maximum of the density on a bond between two like atoms of a non-metal or metalloid to those atoms.", "The values leave out spin–orbit coupling.", "The remaining notes are on the crystal's structure and ground state.", "Without spin–orbit coupling, a narrow gap in r²SCAN+rVV10 of a compound of Sb, Te, Hg or Tl can be too wide as well as too narrow.", "With spin–orbit coupling a gap in r²SCAN+rVV10 is usually too narrow, so it needn't be nearer the real one than the gap without."], "caution": "The crystal's structure or ground state is in some doubt; see the notes after the results.", "structure": {"cell": {"a": 11.802, "b": 6.223, "c": 6.097}, "sites": [["Sn", "2a", 0, 0.2519, 0], ["Sn", "2a", 0, 0.6957, 0.4623], ["Sn", "4b", 0.236, 0.7351, 0.9475], ["Te", "2a", 0, 0.2023, 0.5082], ["S", "2a", 0, 0.6689, 0.0235], ["S", "4b", 0.2525, 0.3225, 0.013]], "relaxed_in": "r²SCAN+rVV10", "starting_structure": "a calculated one from the Alexandria database"}, "values": {"mean_charges_e": {"Sn": 0.94, "Te": -0.69, "S": -1.03}, "charges_of_unlike_sites_e": {"Sn1": 0.9, "Sn2": 0.92, "Sn3": 0.97}, "mean_basin_volumes_Å3": {"Sn": 25.6, "Te": 37.4, "S": 28.1}}, "ground_state": {"method": "r²SCAN+rVV10", "program": "our DFT code", "energy_above_hull_meV_per_atom": 88, "magnetic_order": "none"}, "notes_on_the_results": {"notes": ["The remaining notes are on the crystal's structure and ground state.", "The crystal's relaxation moved far from the starting structure."]}, "run_times": {"this_property": ["Our DFT code, r²SCAN+rVV10 single point with Bader charges (16 atoms, 90 k-points): 17 s on 16 vCPUs (AMD EPYC)."]}}